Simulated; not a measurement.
{"formula": "PaHTeSe", "space_group": "R3m", "property": "refractive index and optical absorption", "method": {"name": "r²SCAN with spin–orbit coupling, by independent particles, with the shift that would give HSE06's gap without the coupling, and without excitons, local fields or phonons", "program": "dft", "known_error": "In our tests it missed 15 measured gaps of compounds of Tl, Pb or Bi by 0.4 eV on average, mostly too low, and eight refractive indices were 4% too high."}, "notes": ["Each transition is smeared by 0.1 eV, which limits how well an onset is placed.", "Local fields would lower the index and the absorption most for light polarised perpendicular to its layers. In our tests on four layered semiconductors, that index less the one within the layers was 0.2 to 0.6 too high, so a large birefringence may be half the real one, and a small one many times too small or of the wrong sign. r²SCAN misplaces the f levels of Pa, so the transitions from or to them are unreliable.", "The remaining notes are on the crystal's structure and ground state.", "Few compounds of Pa have been made, so a missing competing phase is likelier than usual.", "Without spin–orbit coupling, a narrow gap in r²SCAN+rVV10 of a compound of Sb, Te, Hg or Tl can be too wide as well as too narrow.", "With spin–orbit coupling a gap in r²SCAN+rVV10 is usually too narrow, so it needn't be nearer the real one than the gap without."], "values": {"refractive_index_at_long_wavelengths": 3.2, "electronic_permittivity": 10.2, "refractive_index_at_589_nm": 4.51, "refractive_index_at_589_nm_by_polarisation": {"across c": 4.83, "along c": 3.81}, "birefringence_at_long_wavelengths": 0.291, "birefringence_at_589_nm": 1.015, "abbe_number": null, "onset_of_direct_absorption_at_1_per_μm_eV": 1.77, "onset_above_band_gap_eV": 0.38, "onset_of_direct_absorption_at_10_per_μm_eV": 1.97, "direct_absorption_at_589_nm_per_μm": 25, "efficiency_of_an_ideal_solar_cell_0.5_μm_thick_by_direct_absorption_percent": 20.3}, "structure": {"cell": {"a": 3.942, "c": 20.938}, "sites": [["Pa", "3a", 0, 0, 0], ["H", "3a", 0, 0, 0.3371], ["Te", "3a", 0, 0, 0.7646], ["Se", "3a", 0, 0, 0.5846]], "relaxed_in": "r²SCAN+rVV10", "starting_structure": "a calculated one from the Alexandria database"}, "ground_state": {"method": "r²SCAN+rVV10", "program": "dft", "energy_above_hull_meV_per_atom": 0, "magnetic_order": "none"}, "notes_on_the_results": {"notes": ["Every transition is moved up by 0.65 eV, which without the coupling would make the least direct gap 2.03 eV, as in HSE06. The coupling narrows r²SCAN's least direct gap by 0.28 eV, to 1.09 eV, which the shift makes 1.75 eV. It narrows r²SCAN's band gap by 0.25 eV, and the same change turns the 1.65 eV in HSE06 into 1.39 eV.", "The polarisations' onsets lie close together: their spread, from where one reaches 1 per μm to where all do, is 0.04 eV.", "Up to 9 eV, the mean ε₂, smoothed by 0.1 eV, has peaks of 12 at 2.3 eV and 9.8 at 6.7 eV.", "Light of 589 nm lies above the direct gap, so the index there is the real part of a complex one, which we haven't tested and which can change fast with the wavelength. The mean index doesn't rise from 656 nm to 486, where it is 4.30 and 3.44, so it has no Abbe number.", "Sunlight (AM1.5G) offers 33.1 mA/cm² above the band gap of 1.39 eV, of which a film 500 nm thick on a mirror, with no reflection at its front, absorbs 20.3 by direct transitions. With only the radiative loss of a perfect absorber with that gap, a film's efficiency would be 20.3%. With so indirect a gap a real film also absorbs with a phonon's help, as silicon does, and could be far more efficient.", "Without the coupling, by the same functional and shift, absorption would reach 1 per μm at 2.03 eV, which is 0.38 eV above its band gap of 1.65 eV; at 589 nm the absorption would be 2.2 per μm and the index 4.44; a film's efficiency would be 16.8%."]}, "run_times": {"this_property": ["r²SCAN single point, 2 runs (4 atoms): 8 s (108 k-points) and 10 s (400 k-points) on 4 vCPUs.", "r²SCAN single point with band energies, 4 runs (4 atoms, 108 k-points): from 5 s (bands at 19 k-points) to 15 s (bands at 51 k-points) on 4 vCPUs, summing to 35 s.", "HSE06 single point with band energies (4 atoms, 196 k-points, bands at 7 k-points): 83 s on 16 vCPUs (AMD EPYC).", "r²SCAN+SOC single point with band energies (4 atoms, 108 k-points, with a search for the band edges over many further k-points): 7 s on 16 vCPUs (AMD EPYC).", "r²SCAN+SOC single point with independent-particle optics (4 atoms, 500 k-points, 32,000-point k-mesh for the optics, 62 empty bands): 9.2 min on 32 vCPUs (AMD EPYC).", "r²SCAN single point with independent-particle optics (4 atoms, 500 k-points, 32,000-point k-mesh for the optics, 54 bands): 60 s on 16 vCPUs (AMD EPYC).", "r²SCAN single point with independent-particle optics (4 atoms, 196 k-points, 54 bands, k·p interpolation between the k-points): 17 s on 4 vCPUs (AMD EPYC).", "Together these used 5.6 vCPU-hours."]}}